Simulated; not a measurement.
{"formula": "Ba2MnHfO6", "space_group": "Fm-3m", "property": "magnetic ordering temperature, exchange couplings and magnons", "method": {"name": "r²SCAN+U (U = 1.7 eV on Mn) fit to collinear orders' energies, with a classical Monte Carlo", "program": "The DFT code and UppASD 6.0.2", "known_error": "On oxides and fluorides with a U it was mostly too low, and came within a quarter of the measured ordering temperature for 7 of 9 in our first test but only 1 of 11 in a second, where it gave 0.1 to 2 times the measured one, and it was far too high for a ferromagnetic iodide."}, "notes": ["The couplings are from the energies of collinear orders, with the relaxed crystal held. 10 runs were made, in cells of up to 40 atoms. The k-meshes have 16 to 36 points.", "The magnons are from linear spin-wave theory without anisotropy.", "The Curie–Weiss temperature is much rougher than an ordering temperature, and can have the wrong sign where couplings compete.", "A coupling's neighbours are the number of such pairs that an atom of its first site has, on average.", "With the same couplings, quantum spins S would have mean-field and Curie–Weiss temperatures (S + 1)/S times as large as these classical ones.", "With a U the couplings and magnons may still be too strong. Classical spins order too low, which can hide that in the temperature.", "The values leave out spin–orbit coupling.", "The remaining notes are on the crystal's structure and ground state.", "In our tests on oxides, the gap in r²SCAN with a U missed measured ones by 0.5 eV on average, and was about as often too wide as too narrow.", "r²SCAN+U can choose the wrong magnetic order, or give one to a crystal that really has none."], "caution": "Some of these results are doubtful; see the notes after them.", "structure": {"cell": {"a": 8.058}, "sites": [["Ba", "8c", 0.25, 0.25, 0.25], ["Mn", "4a", 0, 0, 0], ["Hf", "4b", 0.5, 0.5, 0.5], ["O", "24e", 0.2409, 0, 0]], "relaxed_in": "r²SCAN+U (U = 1.7 eV on Mn)", "starting_structure": "a calculated one from the Alexandria database"}, "values": {"neel_temperature_K": 6.1, "mean_field_temperature_K": 18, "curie_weiss_temperature_K": -79, "model_keeps_the_order": true, "magnon_bandwidth_meV": 8.4, "fastest_magnon_speed_km_per_s": 5.9, "slowest_magnon_speed_km_per_s": 1.3, "mean_spins_with_what_they_induce_μB": {"Mn": 3.0}, "chief_couplings": [{"pair": "Mn–Mn", "distance_Å": 5.7, "neighbours": 12, "spins": "half opposed", "J_meV": -1.32}, {"pair": "Mn–Mn", "distance_Å": 8.06, "neighbours": 6, "spins": "opposed", "J_meV": -0.77}]}, "ground_state": {"method": "r²SCAN+U", "program": "dft", "energy_above_hull_meV_per_atom": 47, "magnetic_order": "antiferromagnetic"}, "notes_on_the_results": {"notes": ["They are fitted to E = −Σ J e·e over pairs of unit vectors, so a positive J favours parallel spins. There are 2 couplings, out to 8.1 Å, which take in those of longer bonds. The fit misses the energies by 0.13 meV per spin, where those energies span 13 meV per spin. So large a misfit could hide weak couplings that matter, so the results are rough.", "All of one atom's couplings add up to: Mn +4.61 meV. In such a sum each counts as positive where it favours this order. In the model, parallel spins lie 13 meV per spin above this order, with the structure held.", "In the model this order is stable against every small turn, so no spiral, canting or other order lies lower.", "Couplings that oppose this order cancel 63% of those that favour it. The Monte Carlo's figure is sensitive to errors in that share.", "The remaining notes are on the crystal's structure and ground state.", "In rougher runs, whose k-points may differ, another magnetic order lies only 1.9 meV per Mn above the one that is given, and has a gap in r²SCAN+U that is about 0.4 eV narrower."]}, "run_times": {"this_property": ["r²SCAN+U single point, 8 runs (spin-polarised): from 19 s (20 atoms, 32 k-points) to 71 s (40 atoms, 16 k-points) on 4 vCPUs (AMD EPYC), summing to 4.3 min.", "r²SCAN+U single point, 2 runs (40 atoms, 16 k-points, spin-polarised): 10 to 18 s each on 16 vCPUs (AMD EPYC).", "UppASD, classical Heisenberg Monte Carlo temperature scan with the model's ground state and spin waves (2 spins and 18 couplings per cell, supercells of some thousands of spins): 28 s on 16 vCPUs (AMD EPYC).", "Together these used 32 vCPU-minutes."]}}